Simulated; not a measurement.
{"formula": "Co4B6O13", "space_group": "I-43m", "property": "a calculation that gave no result", "of": {"calculation": "a slab", "settings": {"faces": 3, "most_electrons": 3000, "hybrid_electrons": 1650, "states": true, "thickness": 12, "hybrid": true}, "face": "(1 1 0)", "cut": "1 of 2"}, "method": {"name": "a slab, for the crystal as relaxed in r²SCAN+U (U = 2.3 eV on Co)", "program": "dft"}, "notes": ["The remaining notes are on the crystal's structure and ground state.", "In our tests on oxides, the gap in r²SCAN with a U missed measured ones by 0.5 eV on average, and was about as often too wide as too narrow.", "r²SCAN+U can choose the wrong magnetic order, or give one to a crystal that really has none."], "structure": {"cell": {"a": 7.488}, "sites": [["Co", "8c", 0.1536, 0.1536, 0.1536], ["B", "12d", 0.25, 0.5, 0], ["O", "2a", 0, 0, 0], ["O", "24g", 0.1409, 0.1409, 0.4171]], "relaxed_in": "r²SCAN+U (U = 2.3 eV on Co)", "starting_structure": "a measured one from the Crystallography Open Database"}, "ground_state": {"method": "r²SCAN+U", "program": "dft", "energy_above_hull_meV_per_atom": 0, "magnetic_order": "antiferromagnetic"}, "notes_on_the_results": {"notes": ["The slab of (1 1 0) gave no values. A run needed more time or memory than it was given."]}, "run_times": {"this_calculation": ["The learned potential PET-OMat, first guess at the structure, which DFT may not use (23 atoms): 10 s on 4 vCPUs (AMD EPYC).", "The learned potential PET-OMat, screening and relaxations of candidate slabs, 6 runs: from 17 s (at most 96 atoms) to 5.4 min (at most 200 atoms, 4 faces) on 16 vCPUs, summing to 18 min.", "r²SCAN+U single point, 17 runs (spin-polarised): from 26 s (69 atoms, 4 k-points, cell with vacuum) to 11 min (184 atoms, 6 k-points, cell with vacuum) on 16 vCPUs, summing to 62 min.", "r²SCAN+U single point, 4 runs (23 atoms, spin-polarised): from 43 s (66 k-points) to 94 s (80 k-points) on 4 vCPUs (AMD EPYC), summing to 3.9 min.", "r²SCAN+U single point, 2 runs (spin-polarised, cell with vacuum): 19 min (115 atoms, 64 k-points) and 21 min (138 atoms, 54 k-points) on 32 vCPUs (AMD EPYC).", "r²SCAN+U single point, with its SCF unconverged, 2 runs (138 atoms, 45 k-points, spin-polarised, cell with vacuum): 3.1 to 6.1 h each on 32 vCPUs (Intel Xeon).", "r²SCAN+U single point, out of memory (138 atoms, 45 k-points, spin-polarised, cell with vacuum): 28 s on 32 vCPUs (AMD EPYC).", "r²SCAN+U relaxation in a fixed cell, 10 runs (spin-polarised): from 27 s (23 atoms, 66 k-points, 5 steps) to 14 min (184 atoms, 6 k-points, cell with vacuum, 8 steps) on 16 vCPUs, summing to 52 min.", "r²SCAN+U single point with band energies, 3 runs (spin-polarised, cell with vacuum): from 2.3 min (69 atoms, 16 k-points, bands at 20 k-points) to 30 min (184 atoms, 12 k-points, bands at 17 k-points) on 16 vCPUs (AMD EPYC), summing to 38 min.", "r²SCAN+U single point with band energies, 2 runs (23 atoms, bands at 1 k-point, spin-polarised): 27 s (3×3×3 k-mesh) and 31 s (32 k-points) on 4 vCPUs (AMD EPYC).", "HSE06 single point with band energies (23 atoms, 3×3×3 k-mesh, bands at 4 k-points, spin-polarised): 69 s on 16 vCPUs (AMD EPYC).", "HSE06 single point, 2 runs (4 k-points, spin-polarised, cell with vacuum): 44 min (46 atoms) and 2.6 h (69 atoms) on 16 vCPUs (AMD EPYC).", "HSE06 single point, with its SCF unconverged (115 atoms, 6 k-points, spin-polarised, cell with vacuum): 27 min on 32 vCPUs (AMD EPYC).", "HSE06 single point, unfinished (115 atoms, 6 k-points, spin-polarised, cell with vacuum): 20 h on 32 vCPUs (AMD EPYC).", "Together these used 1067 vCPU-hours."]}}